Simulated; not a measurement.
{"formula": "Ni3Cu", "space_group": "Pmmn", "property": "orbital make-up of the electronic states", "method": {"name": "r²SCAN, with Löwdin's projections of the states", "program": "our DFT code", "known_error": "In our tests on 61 crystals, our DFT code and VASP agreed within 0.05 eV on a centre and 1 point on a share nine times in ten, but another choice of orbitals often changes a share by 10 to 60% of itself, and typically moves a centre by 0.1 eV, or by 0.3 for an early metal's d and 0.7 for a metal's p."}, "notes": ["Our DFT code projects the states on free atoms' orbitals, made orthogonal by Löwdin's method, and our own script averages over energy, so counts and shares are approximate.", "A shell's centre is the mean energy of the middle 80% of its filled states, over all its element's atoms, and its marks are the means around their 10% and 90% points. Its count includes its share of the bonds, so a formally empty shell has one too.", "Energies are from the Fermi level, and states are counted down to −12 eV. A shell may have gaps between its marks, so its centre is a mean and needn't be a level. Weight in a distant band can pull a mark far out, and the centre too.", "Densities of states are of both spins, and are converged to about 5%, except beside narrow peaks and in dips. Those at the Fermi level are averaged over about 0.1 eV, so beside a steep edge they take in its tail.", "The rest of the states lies in shells that aren't named, such as most elements' outer s, or in no orbital, as between the atoms. Most metals' empty p shells aren't projected on, so their neighbours' counts and shares take in part of that weight.", "The remaining notes are on the crystal's structure and ground state.", "r²SCAN can give a metal moments that are too large, or that the real one lacks, and can choose the wrong order."], "caution": "The crystal's structure or ground state is in some doubt; see the notes after the results.", "structure": {"origin_choice": 2, "cell": {"a": 4.079, "b": 4.94, "c": 4.262}, "sites": [["Ni", "2a", 0.25, 0.25, 0.1682], ["Ni", "4e", 0.25, 0.0006, 0.6669], ["Cu", "2b", 0.25, 0.75, 0.1679]], "relaxed_in": "r²SCAN", "starting_structure": "a calculated one from the Alexandria database"}, "values": {"filled_shells": {"Ni 3d": {"electrons_per_atom": 8.8, "centre_eV": -2.07, "lower_mark_eV": -4.1, "upper_mark_eV": -0.6}, "Cu 3d": {"electrons_per_atom": 9.7, "centre_eV": -3.04, "lower_mark_eV": -4.5, "upper_mark_eV": -1.2}}, "states_at_the_fermi_level_per_eV_per_atom": 0.86, "mean_states_per_eV_per_atom_in_ranges_from_the_fermi_level": {"−1.5 to 0 eV": 1.98, "−0.3 to 0 eV": 1.07, "0 to 0.3 eV": 0.91, "0 to 1.5 eV": 0.55}, "shares_at_the_fermi_level_percent": {"Ni 3d": 83, "Cu 3d": 6, "the rest": 10}, "states_at_the_fermi_level_per_eV_per_atom_of_its_element": {"Ni 3d": 0.96, "Cu 3d": 0.22}}, "ground_state": {"method": "r²SCAN", "program": "our DFT code", "energy_above_hull_meV_per_atom": 67, "magnetic_order": "ferromagnetic"}, "notes_on_the_results": {"notes": ["Within 1.5 eV of the Fermi level the density of states, per eV and atom and averaged over about 0.1 eV, is highest (3.03) at −0.95 eV. Within 1.5 eV of the Fermi level it is lowest (0.28) at the upper end of that range.", "The remaining notes are on the crystal's structure and ground state.", "Another structure of this formula, one from Alexandria in space group R-3m, lies 41 meV per atom below the crystal."]}, "run_times": {"this_property": ["Our DFT code, r²SCAN single point with density of states (8 atoms, 504 k-points, 3,328-point k-mesh for the density of states, spin-polarised): 47 s on 16 vCPUs (AMD EPYC)."]}}